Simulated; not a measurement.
{"formula": "SrSe", "space_group": "Fm-3m", "property": "doping limits", "method": {"name": "r²SCAN+rVV10 supercells of the charged native defects, at one k-point, corrected for their size, and set against HSE06's band edges", "program": "VASP 6.6.1, with our DFT code for the band edges and the permittivity, and pydefect 0.10.1 for the correction", "known_error": "Where two crystals' limits differed by 0.75 eV or more, the one with the lower value had reached the higher measured carrier density in 26 of 26 p-type pairs, mostly against three oxides, and 36 of 47 n-type ones, and in wide gaps the limits can be too hopeful by 0.7 eV or more."}, "notes": ["A limit is the Fermi level at which the first of these native defects costs nothing, and says nothing of whether a dopant dissolves or is shallow.", "The remaining notes are on the crystal's structure and ground state.", "The gap in r²SCAN+rVV10 is typically 20 to 30% too narrow, by our tests."], "structure": {"cell": {"a": 6.243}, "sites": [["Sr", "4a", 0, 0, 0], ["Se", "4b", 0.5, 0.5, 0.5]], "relaxed_in": "r²SCAN+rVV10", "starting_structure": "a measured one from the Crystallography Open Database"}, "values": {"host_band_gap_eV": 3.06, "p_type_limit_above_valence_band_eV": -0.61, "n_type_limit_below_conduction_band_eV": -1.46, "growth_for_these_limits": "the best for each doping"}, "ground_state": {"method": "r²SCAN+rVV10", "program": "our DFT code", "energy_above_hull_meV_per_atom": 0, "magnetic_order": "none"}, "notes_on_the_results": {"notes": ["The limits are from vacancies of Sr and Se; interstitial Sr and Se; the antisites Se on Sr and Sr on Se. Net charges are in brackets, with any spin. With its electrons paired, each is taken at its usual charges, or, if it has none, at growing charges of both signs, up to one that is too great for it, and beyond 4 only as far as its ions' full charges lead. Unpaired electrons are tried where one of those states has a level for them. A listed state needn't be the defect's stable one anywhere in the gap, and at a high charge may include carriers that the host traps beside it. The supercell has 54 atoms, and its images lie 13.2 Å apart. There, at one mean-value k-point, away from Γ, VASP relaxed 35 defect structures with PBEsol, and then, with r²SCAN+rVV10, each defect's best at each charge that it held. A relaxation stops, often at its first step in the second functional, once it is predicted to gain under 4 meV more in the first or 8 meV in the second, and that gain is counted. One that runs out of steps may have up to 50 meV left. The size correction (after Kumagai and Oba) uses a static permittivity of 10.2.", "Aligned by the mean electrostatic potential, HSE06's valence-band top lies 0.32 eV below r²SCAN+rVV10's, and its conduction-band bottom 0.18 eV above r²SCAN+rVV10's, whose gap is 2.57 eV with the supercell's settings. The chemical potentials are bounded by the crystal's competing phases, calculated in our DFT code with r²SCAN+rVV10 at 0 K. Any lower form of its own formula is ignored.", "p-type limit: −0.61 eV, counted from the valence-band top into the gap, and so inside the band. Only with the Fermi level there would Se on Sr (2+) and the Se vacancy (2+) cost nothing. This is in the growth that favours p-type doping most, with chemical potentials, counted from the elements at 0 K, of −4.52 eV for Sr and −0.25 eV for Se.", "In that growth, with the Fermi level at the valence-band top, the formation energies, in the order in which the donors would pin it, are 1.22 eV for Se on Sr (2+), 1.22 eV for the Se vacancy (2+), 5.87 eV for Sr on Se (4+), 3.53 eV for interstitial Sr (2+), 1.84 eV for Se on Sr (+, spin 1/2), 6.11 eV for Sr on Se (3+, spin 1/2), 2.46 eV for the Se vacancy (+, spin 1/2) and 7.70 eV for Sr on Se (2+). Se on Sr (2+) has 6 Se at 2.72 to 2.80 Å, where Sr had 6 Se at 3.12 Å.", "n-type limit: −1.46 eV, counted from the conduction-band bottom into the gap, and so inside the band. Only with the Fermi level there would the Sr vacancy (2−) cost nothing. This is in the growth that favours n-type doping most, with chemical potentials, counted from the elements at 0 K, of 0.00 eV for Sr and −4.78 eV for Se, in equilibrium with elemental Sr.", "In that growth, with the Fermi level at the conduction-band bottom, the formation energies, in the order in which the acceptors would pin it, are 2.91 eV for the Sr vacancy (2−), 10.23 eV for Se on Sr (4−), 6.02 eV for Sr on Se (2−), 9.24 eV for Se on Sr (3−, spin 1/2), 6.48 eV for interstitial Se (2−), 8.37 eV for Se on Sr (2−), 5.22 eV for Sr on Se (−, spin 1/2), 5.54 eV for the Sr vacancy (−, spin 1/2), 6.78 eV for interstitial Se (−, spin 1/2) and 9.83 eV for Se on Sr (−, spin 1/2). Where a defect costs more at a greater charge, by these energies it never takes that charge with the Fermi level in the gap. Around the Sr vacancy (2−), its 6 nearest Se (at first 3.12 Å away) move about 0.1 Å outwards.", "HSE06 often falls short in a gap this wide. DD-RSH-CAM, a hybrid whose exact exchange follows the crystal's screening in r²SCAN, puts the band edges 3.7 eV apart, by our DFT code and without spin–orbit coupling. With its edges in place of HSE06's, the same defects would give a p-type limit of −0.24 eV and an n-type limit of −1.17 eV. In our tests on four oxides and nitrides, published n-type limits lay within about 0.2 eV of DD-RSH-CAM's, and three p-type ones between the two hybrids'.", "Se on Sr (4+) and Se on Sr (3+) are left out, since each doesn't hold that charge here, and takes electrons from the valence band or from distant atoms. The Se vacancy (2−), the Se vacancy (−), Sr on Se (4−) and Sr on Se (3−) are left out, since each doesn't hold that charge here, and gives electrons to the conduction band or to distant atoms. Whether a defect holds a charge was tested only in PBEsol or r²SCAN, so a state that is left out might be held with the Fermi level between r²SCAN's band edge and HSE06's. Both limits lie beyond r²SCAN's own band edges, so such a state could pin the Fermi level sooner. A hole or an electron in a wide orbital that is made of a band's own states is taken to move with that band's edge from r²SCAN to HSE06. The formation energies above include that change, which is 0.32 eV for the Sr vacancy (−, spin 1/2), 0.72 eV for Sr on Se (2−) and 0.36 eV for Sr on Se (−, spin 1/2). Far inside a band, a charge state that wasn't calculated can form first. So may one that the defect doesn't hold at the band's edge. Such a limit can therefore be too hopeful, by up to about 1 eV."]}, "run_times": {"this_property": ["Our DFT code, r²SCAN single point, 2 runs (2 atoms): 4 s (5×5×5 k-mesh) and 5 s (9×9×9 k-mesh) on 4 vCPUs (AMD EPYC).", "Our DFT code, r²SCAN single point with band energies, 2 runs (2 atoms, 5×5×5 k-mesh): 3 s (bands at 6 k-points) and 5 s (bands at 46 k-points) on 4 vCPUs (AMD EPYC).", "Our DFT code, HSE06 single point with band energies (2 atoms, 5×5×5 k-mesh, bands at 1 k-point): 9 s on 16 vCPUs (Intel Xeon).", "Our DFT code, r²SCAN single point with band energies (2 atoms, 7×7×7 k-mesh, bands at 4 k-points): 6 s on 4 vCPUs (Intel Xeon).", "Our DFT code, r²SCAN DFPT Γ-point phonons, permittivity and Born charges with their ground state (2 atoms, 5×5×5 k-mesh, further k-points of its own for the field's response): 25 s on 4 vCPUs (Intel Xeon).", "pydefect, finite-size charge corrections, 54 runs: 2 to 4 s each on 4 vCPUs, summing to 2.1 min.", "Our DFT code, r²SCAN DFPT permittivity and Born charges with their ground state (2 atoms, 5×5×5 k-mesh, further k-points of its own for the field's response): 9 s on 4 vCPUs (AMD EPYC).", "Our DFT code, RPA@r²SCAN dielectric matrix at one q-point with its ground state (2 atoms, 2×2×2 k-mesh, 546 empty bands, 150 eV screening cutoff): 4 s on 4 vCPUs (AMD EPYC).", "Our DFT code, DD-RSH-CAM single point (2 atoms, 5×5×5 k-mesh): 6 s on 16 vCPUs (AMD EPYC).", "Our DFT code, DD-RSH-CAM's screened stand-in single point with band energies (2 atoms, 5×5×5 k-mesh, bands at 1 k-point): 5 s on 16 vCPUs (AMD EPYC).", "Its runs, timed or not, include those on the perfect crystal, and any on an element, but not those behind its hull of competing phases."]}}